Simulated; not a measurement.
{"formula": "NiPd5", "space_group": "R32", "property": "Bader charges", "method": {"name": "r²SCAN, with Bader's analysis of the density", "program": "our DFT code", "known_error": "In our tests on over 100 crystals, our DFT code's and VASP's mean charges of an element differed by 0.01 e in the median, and by about 0.3 e at most, in perchlorates, where our DFT code's match a calculation with all the electrons."}, "notes": ["A Bader charge is not an oxidation state: in a salt it's usually smaller, and in an alloy it also counts how the atoms share the space.", "Our own script averages the atoms' charges, and gives any maximum of the density on a bond between two like atoms of a non-metal or metalloid to those atoms.", "Electrons between the atoms, as in an electride, count as an atom's unless the density has a maximum there.", "The remaining notes are on the crystal's structure and ground state.", "r²SCAN can give a metal moments that are too large, or that the real one lacks, and can choose the wrong order."], "caution": "The crystal's structure or ground state is in some doubt; see the notes after the results.", "structure": {"cell": {"a": 4.696, "c": 13.627}, "sites": [["Ni", "3a", 0, 0, 0], ["Pd", "6c", 0, 0, 0.3331], ["Pd", "9e", 0.3354, 0, 0.5]], "relaxed_in": "r²SCAN", "starting_structure": "a calculated one from the Alexandria database"}, "values": {"mean_charges_e": {"Ni": 0.41, "Pd": -0.08}, "mean_basin_volumes_Å3": {"Ni": 11.4, "Pd": 15.1}}, "ground_state": {"method": "r²SCAN", "program": "our DFT code", "energy_above_hull_meV_per_atom": 58, "magnetic_order": "ferromagnetic", "kind_of_order_is_decided_in_this_method": false}, "notes_on_the_results": {"notes": ["The remaining notes are on the crystal's structure and ground state.", "Another structure of this formula, one from Alexandria in space group P4/mmm, lies 54 meV per atom below the crystal.", "The magnetic order is undecided, since the lowest states are too close to rank with confidence."]}, "run_times": {"this_property": ["Our DFT code, r²SCAN single point with Bader charges (6 atoms, 1,600 k-points, spin-polarised): 44 s on 16 vCPUs (AMD EPYC)."]}}